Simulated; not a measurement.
{"material": "amorphous SiZrO₄ on monolayer WSe₂", "family": "amorphous insulators on monolayer channels", "design": {"channel": "WSe2", "host": "Si", "guest": "Zr", "share": 0.5, "nitrogen": 0}, "what": "one cell of amorphous SiZrO₄", "formula": "Zr18O72Si18", "method": "Quenched from the melt with the learned potential PET-MAD, which also gave the vibrations, and relaxed with its cell in r²SCAN (our DFT code). The gap with vibrations is from one snapshot, so its difference from the gap at rest is noisy. A gap is at Γ. It passes over one filled level for every 20 anions, and up to as many empty ones that are spread over fewer than ten atoms. The optical permittivity is from r²SCAN in VASP.", "check_against_measurements": {"summary": "This method failed its check, against 20 barriers for holes by photoemission on MoS₂ and WS₂ of one or more layers. A change of insulator was 1.31 eV off (root mean square), where 0.5 was allowed and predicting no change gives 1.28. The values were 1.0 eV off, and the worst, one each of TiO₂ and ZnO, 2.5 eV. Three changes of channel on silica were 0.95 eV off, against 0.57. Six conduction edges by internal photoemission were from 0.4 eV too low to 1.4 eV too high. These figures are from before hydrogen was tethered to the anions in the melt. The channel's gap, which the barrier for electrons subtracts, is unchecked, as are the density, the permittivity and the bonds.", "properties": {}}, "caveats": ["By our own rule, a cell is partly crystallised if its cations' strongest Bragg peak is over half a perfect crystal's. Glassy ones have 0.15 to 0.4 of it, and some lie between.", "The hybrid's gaps of these glasses can miss those of real films by about 2 eV either way. Silica's is 9.9 eV against a measured 8.9 (Afanas'ev and Stesmans, 2000)."], "quench_ps": 13.8, "partly_crystallised": false, "density_g_cm3": 3.201, "optical_permittivity_zz": 2.848, "gap_ev": {"r2scan": 4.648, "hse06": 5.776, "dielectric_dependent_pbe0": 7.546, "dielectric_dependent_pbe0_with_vibrations": 7.42}, "cations": {"Si": {"anions_around": 4.0, "median_bond_angstrom": 1.622}, "Zr": {"anions_around": 5.611, "median_bond_angstrom": 2.083}}, "largest_force_left_ev_angstrom": 0.029, "structure_from_learned_potential": {"lattice_angstrom": [[11.956, 0.0, 0.0], [0.0, 11.956, 0.0], [0.0, 0.0, 11.956]], "sites_fractional": [["O", 0.9227, 0.4114, 0.2987], ["O", 0.6936, 0.9652, 0.2025], ["Si", 0.8261, 0.1162, 0.9398], ["O", 0.2535, 0.1714, 0.1218], ["O", 0.3901, 0.1575, 0.721], ["O", 0.6403, 0.6394, 0.9573], ["O", 0.2671, 0.9031, 0.0655], ["O", 0.9213, 0.0772, 0.0374], ["O", 0.8492, 0.1445, 0.2793], ["Zr", 0.6837, 0.3602, 0.7138], ["O", 0.5911, 0.0978, 0.3794], ["Zr", 0.8805, 0.8711, 0.8207], ["O", 0.8456, 0.8568, 0.9984], ["O", 0.1015, 0.1441, 0.3153], ["O", 0.8881, 0.0553, 0.5903], ["O", 0.8564, 0.7166, 0.5365], ["O", 0.0403, 0.5219, 0.1527], ["O", 0.9702, 0.238, 0.7024], ["Zr", 0.785, 0.3815, 0.9851], ["O", 0.8043, 0.8998, 0.4173], ["O", 0.0665, 0.6882, 0.5322], ["O", 0.4128, 0.3177, 0.0192], ["Zr", 0.186, 0.5292, 0.8332], ["Si", 0.0928, 0.6142, 0.0698], ["Zr", 0.3411, 0.0144, 0.172], ["Si", 0.2716, 0.1299, 0.7795], ["O", 0.7581, 0.2241, 0.6647], ["O", 0.8504, 0.244, 0.9083], ["Zr", 0.7382, 0.0406, 0.338], ["O", 0.6212, 0.7928, 0.0875], ["Zr", 0.9934, 0.894, 0.0575], ["Zr", 0.1622, 0.8605, 0.7651], ["Zr", 0.5804, 0.2258, 0.998], ["Si", 0.4886, 0.1877, 0.3833], ["Si", 0.0934, 0.2939, 0.7038], ["O", 0.175, 0.1858, 0.7044], ["O", 0.1216, 0.3779, 0.8042], ["O", 0.9516, 0.6038, 0.7071], ["O", 0.9063, 0.3253, 0.1002], ["Si", 0.7387, 0.7304, 0.6211], ["O", 0.6692, 0.3168, 0.0919], ["O", 0.6418, 0.6914, 0.5335], ["Zr", 0.3108, 0.7582, 0.0002], ["Si", 0.6414, 0.5524, 0.486], ["O", 0.461, 0.7926, 0.9262], ["O", 0.2193, 0.7349, 0.8605], ["O", 0.8205, 0.7274, 0.2054], ["Si", 0.8411, 0.592, 0.789], ["Si", 0.5407, 0.7159, 0.0028], ["O", 0.547, 0.3077, 0.3535], ["Si", 0.9564, 0.6235, 0.5731], ["O", 0.385, 0.1626, 0.2956], ["O", 0.0011, 0.8643, 0.6896], ["Si", 0.3375, 0.2032, 0.018], ["O", 0.6376, 0.331, 0.8786], ["O", 0.8944, 0.2444, 0.4951], ["O", 0.6109, 0.7926, 0.3078], ["O", 0.2335, 0.9695, 0.293], ["Zr", 0.7843, 0.6882, 0.0419], ["Zr", 0.9741, 0.1633, 0.179], ["O", 0.0352, 0.7368, 0.0895], ["O", 0.0782, 0.3028, 0.189], ["O", 0.2292, 0.7894, 0.6277], ["O", 0.539, 0.3061, 0.6697], ["O", 0.4738, 0.9221, 0.1945], ["O", 0.5209, 0.5143, 0.4369], ["Zr", 0.7565, 0.7318, 0.3509], ["Si", 0.9845, 0.4039, 0.1804], ["O", 0.1451, 0.3746, 0.3874], ["O", 0.0485, 0.9496, 0.4266], ["O", 0.4781, 0.4724, 0.2159], ["O", 0.438, 0.1108, 0.0383], ["O", 0.2009, 0.5678, 0.6648], ["Zr", 0.9835, 0.3716, 0.4453], ["O", 0.2641, 0.6078, 0.4741], ["Si", 0.5964, 0.8702, 0.1983], ["Si", 0.1991, 0.6708, 0.5733], ["O", 0.336, 0.3515, 0.6166], ["Si", 0.4256, 0.2506, 0.6277], ["O", 0.442, 0.6529, 0.074], ["Si", 0.8781, 0.1887, 0.6172], ["O", 0.3212, 0.5121, 0.9177], ["O", 0.438, 0.1866, 0.5091], ["O", 0.8079, 0.4655, 0.8196], ["O", 0.2281, 0.6294, 0.0901], ["Zr", 0.2483, 0.4411, 0.5112], ["O", 0.2612, 0.4043, 0.167], ["O", 0.7258, 0.5718, 0.3823], ["Zr", 0.3707, 0.4863, 0.0826], ["O", 0.0401, 0.8938, 0.8974], ["O", 0.8452, 0.0277, 0.8374], ["O", 0.9304, 0.5114, 0.5106], ["O", 0.8615, 0.6922, 0.8783], ["O", 0.3508, 0.3874, 0.379], ["O", 0.2479, 0.997, 0.7851], ["O", 0.7705, 0.8502, 0.6737], ["Si", 0.4787, 0.4256, 0.3407], ["O", 0.2695, 0.1848, 0.9034], ["O", 0.0283, 0.985, 0.2046], ["Si", 0.108, 0.0071, 0.3185], ["O", 0.735, 0.6388, 0.7176], ["O", 0.6833, 0.4711, 0.5837], ["O", 0.6961, 0.1059, 0.9794], ["Zr", 0.2366, 0.2828, 0.2704], ["O", 0.1032, 0.3642, 0.5866], ["O", 0.825, 0.5326, 0.0494], ["Zr", 0.9313, 0.9103, 0.5374], ["O", 0.0704, 0.5714, 0.9437]]}, "structure_after_r2scan": {"lattice_angstrom": [[12.092, -0.155, -0.11], [-0.155, 11.67, 0.081], [-0.11, 0.081, 12.134]], "sites_fractional": [["O", 0.9295, 0.4106, 0.3004], ["O", 0.6783, 0.9727, 0.213], ["Si", 0.8286, 0.1156, 0.9394], ["O", 0.2556, 0.1704, 0.1235], ["O", 0.387, 0.1596, 0.7214], ["O", 0.6354, 0.6658, 0.941], ["O", 0.2538, 0.9089, 0.0693], ["O", 0.9251, 0.0791, 0.0359], ["O", 0.849, 0.1414, 0.2788], ["Zr", 0.6865, 0.3564, 0.7163], ["O", 0.5873, 0.0974, 0.3875], ["Zr", 0.8877, 0.8731, 0.8168], ["O", 0.8567, 0.8597, 0.9949], ["O", 0.1007, 0.1433, 0.3152], ["O", 0.8838, 0.05, 0.5894], ["O", 0.8607, 0.7115, 0.5373], ["O", 0.0403, 0.528, 0.1541], ["O", 0.9692, 0.234, 0.6983], ["Zr", 0.7836, 0.3803, 0.9872], ["O", 0.8005, 0.8966, 0.4157], ["O", 0.0675, 0.6891, 0.5362], ["O", 0.4182, 0.3195, 0.0258], ["Zr", 0.1853, 0.5306, 0.8337], ["Si", 0.0974, 0.6148, 0.0666], ["Zr", 0.3359, 0.012, 0.1818], ["Si", 0.2741, 0.1308, 0.7852], ["O", 0.7571, 0.2182, 0.6676], ["O", 0.8528, 0.2474, 0.9089], ["Zr", 0.7339, 0.0443, 0.3458], ["O", 0.6175, 0.8029, 0.0871], ["Zr", 0.0058, 0.8996, 0.0516], ["Zr", 0.1631, 0.8611, 0.7632], ["Zr", 0.5826, 0.2153, 0.9986], ["Si", 0.4856, 0.1861, 0.388], ["Si", 0.0931, 0.2894, 0.7023], ["O", 0.172, 0.1794, 0.7131], ["O", 0.1185, 0.3773, 0.7995], ["O", 0.9543, 0.6025, 0.7098], ["O", 0.9027, 0.3279, 0.105], ["Si", 0.7445, 0.7269, 0.6169], ["O", 0.6702, 0.309, 0.0924], ["O", 0.6479, 0.6886, 0.5298], ["Zr", 0.3084, 0.769, 0.0001], ["Si", 0.645, 0.5479, 0.4849], ["O", 0.4544, 0.8177, 0.9302], ["O", 0.2182, 0.7345, 0.8615], ["O", 0.814, 0.7311, 0.1984], ["Si", 0.8444, 0.5913, 0.7885], ["Si", 0.5374, 0.7337, 0.9952], ["O", 0.5419, 0.3096, 0.3531], ["Si", 0.9595, 0.6196, 0.5768], ["O", 0.3816, 0.1578, 0.3015], ["O", 0.0045, 0.865, 0.6868], ["Si", 0.3408, 0.2028, 0.0234], ["O", 0.6393, 0.3245, 0.8804], ["O", 0.8848, 0.2422, 0.4948], ["O", 0.6074, 0.7805, 0.3032], ["O", 0.2273, 0.9626, 0.2974], ["Zr", 0.7776, 0.699, 0.0354], ["Zr", 0.9712, 0.1617, 0.1801], ["O", 0.0462, 0.7411, 0.083], ["O", 0.0782, 0.3042, 0.1867], ["O", 0.2316, 0.7945, 0.629], ["O", 0.5408, 0.3057, 0.6713], ["O", 0.4626, 0.9106, 0.1969], ["O", 0.5222, 0.5158, 0.4371], ["Zr", 0.7554, 0.7295, 0.3432], ["Si", 0.9859, 0.4057, 0.1824], ["O", 0.1458, 0.3729, 0.3861], ["O", 0.0432, 0.9463, 0.4254], ["O", 0.4756, 0.481, 0.2179], ["O", 0.4369, 0.1072, 0.0463], ["O", 0.2015, 0.5679, 0.6658], ["Zr", 0.986, 0.3654, 0.4457], ["O", 0.2612, 0.6126, 0.4759], ["Si", 0.5875, 0.8683, 0.2013], ["Si", 0.1994, 0.6735, 0.575], ["O", 0.3404, 0.3554, 0.6141], ["Si", 0.4263, 0.2521, 0.6278], ["O", 0.4427, 0.6582, 0.0611], ["Si", 0.8731, 0.1852, 0.6166], ["O", 0.3178, 0.5059, 0.9173], ["O", 0.4366, 0.1867, 0.5117], ["O", 0.8094, 0.4624, 0.8217], ["O", 0.2319, 0.6307, 0.0863], ["Zr", 0.2496, 0.4414, 0.5087], ["O", 0.2627, 0.4052, 0.165], ["O", 0.7279, 0.5663, 0.3825], ["Zr", 0.3722, 0.4878, 0.0804], ["O", 0.045, 0.8994, 0.8909], ["O", 0.8471, 0.0299, 0.8366], ["O", 0.9359, 0.5027, 0.5176], ["O", 0.8622, 0.6948, 0.8748], ["O", 0.3489, 0.3898, 0.3773], ["O", 0.2566, 0.9935, 0.7953], ["O", 0.7798, 0.849, 0.6675], ["Si", 0.476, 0.4295, 0.3402], ["O", 0.2773, 0.1871, 0.9065], ["O", 0.027, 0.9826, 0.2042], ["Si", 0.1044, 0.0028, 0.3188], ["O", 0.7402, 0.6328, 0.7128], ["O", 0.6871, 0.464, 0.5812], ["O", 0.7008, 0.1001, 0.9792], ["Zr", 0.2346, 0.2841, 0.2707], ["O", 0.1087, 0.3543, 0.5827], ["O", 0.813, 0.5391, 0.0433], ["Zr", 0.9297, 0.9051, 0.5365], ["O", 0.0719, 0.5662, 0.9448]]}, "run_times": ["r²SCAN and HSE06 on the channel in our DFT code, 2 runs (3 to 12 atoms): 24 to 45 s each on 16 vCPUs (AMD EPYC, Intel Xeon).", "melt, quench and vibrations of the glass with PET-MAD, 6 runs (108 atoms): 3,154 to 3,234 s each on 4 vCPUs (AMD EPYC).", "r²SCAN relaxation of the glass in our DFT code, 6 runs (108 atoms): 109 to 678 s each on 16 vCPUs (AMD EPYC, Intel Xeon).", "levels of the glass in our DFT code, once with HSE06 and twice with dielectric-dependent PBE0, 6 runs (108 atoms): 219 to 726 s each on 16 vCPUs (AMD EPYC, Intel Xeon).", "melt and quench of the film with PET-MAD, 16 runs (138 atoms): 2,340 to 4,537 s each on 4 vCPUs (AMD EPYC).", "relaxation of the sheet on the film with PET-MAD and D3, 16 runs (174 atoms): 453 to 1,020 s each on 4 vCPUs (AMD EPYC).", "r²SCAN+rVV10 relaxation of the stack in our DFT code, 15 runs (174 atoms): 90 to 253 s each on 16 vCPUs (AMD EPYC, Intel Xeon).", "r²SCAN+rVV10 relaxation of the stack in our DFT code, with no result as it stopped with an error, 2 runs: 234 to 244 s each on 16 vCPUs (AMD EPYC)."]}